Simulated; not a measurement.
{"formula": "NaBa4Sb3O12", "space_group": "Im-3m", "property": "point defect", "of": {"defect": "Ba on Na's site"}, "method": {"name": "r²SCAN supercell at one k-point, searched from several starting structures in PBEsol, relaxed in VASP, given its energies by single points in our DFT code, corrected for its size, and set against HSE06's band edges", "program": "VASP 6.6.1 for the supercells' structures, with our DFT code for their energies, our DFT code for the band edges and the permittivity, and pydefect 0.10.1 for the correction", "known_error": "This sort of defect wasn't checked systematically, but donors' levels deeper than 0.1 eV were 0.4 eV from measured ones on average, and anion vacancies' 0.6 eV; formation energies were 0.5 eV off for Schottky and Frenkel pairs, nearly all in halides, and a like calculation of neutral oxygen vacancies was 0.8 eV off. All those tests but the oxygen vacancies' had VASP's energies for the supercells, and not our DFT code's. The cells weren't relaxed again in our DFT code, which would usually change the energies only slightly."}, "notes": ["Charges from +1 to −1 were calculated, in a supercell of 80 atoms whose images lie 11.7 Å apart. There, at one mean-value k-point, away from Γ, VASP relaxed nine defect structures with PBEsol, and then, with r²SCAN, the best at each charge that the defect held. A relaxation stops, often at its first step in the second functional, once it is predicted to gain under 4 meV more in the first or 8 meV in the second, and that gain is counted. One that runs out of steps may have up to 50 meV left. The size correction (after Kumagai and Oba) uses a static permittivity of 23.", "The remaining notes are on the crystal's structure and ground state.", "The gap in r²SCAN is typically 20 to 30% too narrow, by our tests."], "caution": "Some of these results are doubtful; see the notes after them.", "values": {"host_band_gap_eV": 3.58, "stable_charges": [1, 0], "further_charges_may_be_stable": true, "transition_levels": [{"charges": "+1/0", "above_valence_band_eV": 3.57, "below_conduction_band_eV": 0.01, "kind": "shallow donor"}], "formation_energy_with_fermi_level_at_valence_band_top_eV": {"+1": -1.77, "0": 1.8}, "formation_energy_with_fermi_level_in_mid_gap_eV": 0.02, "growth_for_these_energies": {"favours_the_defect": "most", "chemical_potentials_from_elements_at_0_K_eV": {"Ba": -4.0, "Na": -2.79}, "in_equilibrium_with": ["solid BaSb₂O₆ from the Materials Project", "solid Ba₄Sb₂O₉ (structure by analogy)", "solid Ba₂Sb₂O₅ from the Materials Project"]}, "opposite_growth": {"chemical_potentials_from_elements_at_0_K_eV": {"Ba": -5.46, "Na": -2.29}, "in_equilibrium_with": ["O₂ gas at 1000 K and 1 bar", "solid NaSbO₃ from the Materials Project", "solid Na₃SbO₄ from the Materials Project"], "adds_to_formation_energy_eV": 1.95}}, "structure": {"cell": {"a": 8.3}, "sites": [["Na", "2a", 0, 0, 0], ["Ba", "8c", 0.25, 0.25, 0.25], ["Sb", "6b", 0, 0.5, 0.5], ["O", "12d", 0.25, 0, 0.5], ["O", "12e", 0.2724, 0, 0]], "relaxed_in": "r²SCAN", "starting_structure": "a measured one from the Crystallography Open Database"}, "ground_state": {"method": "r²SCAN", "program": "our DFT code", "energy_above_hull_meV_per_atom": 0, "magnetic_order": "none"}, "notes_on_the_results": {"notes": ["Aligned by the mean electrostatic potential, HSE06's valence-band top lies 0.83 eV below r²SCAN's, and its conduction-band bottom 0.29 eV above r²SCAN's, whose gap is 2.46 eV with the supercell's settings. These values leave out spin–orbit coupling, which hardly changes the ground state's gap. Unless it is said below, a deep level stays put while those edges move, so its depth changes by that edge's shift.", "The formation energies and levels are from single points in our DFT code with r²SCAN, at the same k-point, on the structures that VASP relaxed: the perfect cell's and the defect's at a charge of +1. The elements' energies are our DFT code's too, as the chemical potentials are. The structures, the spins, the orbitals that decide which states count and the band masses are VASP's. So are r²SCAN's own gap and band edges above.", "The level (+1/0) is shallow: no deeper state of its electron was found by a search that began in PBEsol, and a hydrogen-like model with a calculated band mass of 0.37 free-electron masses binds it by under 0.01 eV.", "At a charge of +1, it has 6 O at 2.38 Å, where Na had 6 O at 2.26 Å.", "At a charge of −1 the extra electrons spread widely from each of the search's usual starting structures that settled in PBEsol, whose conduction band lies too low. So three distorted starting structures were relaxed again at a k-point where that band lies 0.58 eV higher. None gave a settled structure with those electrons localised in the gap. A DX centre isn't ruled out.", "O₂ is taken as no richer than at 1000 K and 1 bar, and all else is at 0 K. With the Fermi level less than 1.77 eV above the valence-band top its energy is below zero, so it would form until it had pushed the Fermi level back.", "Only the nearest neighbours are listed, so longer bonds may be left out. HSE06 often makes so wide a gap too narrow, by a few tenths of an eV or, in the widest, by over 2 eV, so levels may lie further from one edge or both than is given, and one just inside the true gap may be missed. The edges' error also passes into the formation energies of charged states, and of those with a shallow or localised carrier."]}, "run_times": {"this_property": ["Our DFT code, r²SCAN single point (20 atoms, 32 k-points): 13 s on 4 vCPUs (Intel Xeon).", "Our DFT code, HSE06 single point (20 atoms, 32 k-points): 36 s on 16 vCPUs (Intel Xeon).", "Our DFT code, r²SCAN single point with band energies (20 atoms, 4×4×4 k-mesh, bands at 4 k-points): 13 s on 4 vCPUs (Intel Xeon).", "Our DFT code, r²SCAN DFPT Γ-point phonons, permittivity and Born charges with their ground state (20 atoms, 4×4×4 k-mesh, further k-points of its own for the field's response): 60 s on 16 vCPUs (Intel Xeon).", "pydefect, finite-size charge corrections, 9 runs: 2 to 3 s each on 4 vCPUs, summing to 19 s.", "Our DFT code, r²SCAN single point, 2 runs (80 atoms, 1 k-point): 23 s and 28 s (charged cell) on 4 vCPUs (Intel Xeon).", "Its runs, timed or not, include those on the perfect crystal, and any on an element, but not those behind its hull of competing phases."]}}